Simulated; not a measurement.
{"formula": "LiNbTeO6", "space_group": "R3", "property": "refractive index and optical absorption", "method": {"name": "r²SCAN by independent particles, moved to HSE06's gap, without excitons, local fields, phonons or spin–orbit coupling", "program": "dft", "known_error": "In our tests on 54 crystals with direct gaps over 1.2 eV, it missed the refractive index measured below the gap by 3% on average, while Abbe numbers were about a quarter too high, and absorption near the edge was often only half the measured."}, "notes": ["If p, d or f levels of Te form a band edge, spin–orbit coupling mixes them, which can brighten a weak or forbidden transition, though not one that parity forbids.", "The onsets share the error of HSE06's gap. In our tests on 25 oxides of early transition metals to which it gave 2 to 4 eV, HSE06 missed the measured gap, mostly an edge of absorption, by 0.4 eV on average, and was usually too wide.", "Coordinates of k are in the reciprocal axes of the conventional cell.", "The remaining notes are on the crystal's structure and ground state.", "The gap in r²SCAN is typically 20 to 30% too narrow, by our tests."], "structure": {"cell": {"a": 5.124, "c": 13.467}, "sites": [["Li", "3a", 0, 0, 0], ["Nb", "3a", 0, 0, 0.2793], ["Te", "3a", 0, 0, 0.7802], ["O", "9b", 0.0138, 0.4075, 0.5365], ["O", "9b", 0.0444, 0.705, 0.3696]], "relaxed_in": "r²SCAN", "starting_structure": "a calculated one, made by putting other elements into a structure from the Materials Project or the Crystallography Open Database and relaxing it with the learned potential PET-OMat"}, "values": {"refractive_index_at_long_wavelengths": 2.09, "electronic_permittivity": 4.38, "refractive_index_at_589_nm": 2.16, "refractive_index_at_589_nm_by_polarisation": {"across c": 2.15, "along c": 2.16}, "birefringence_at_long_wavelengths": 0.01, "birefringence_at_589_nm": 0.013, "abbe_number": 24, "onset_of_direct_absorption_at_1_per_μm_eV": 4.32, "onset_above_band_gap_eV": 0.39, "onset_of_direct_absorption_at_10_per_μm_eV": 4.79, "direct_absorption_at_589_nm_per_μm": 0, "efficiency_of_an_ideal_solar_cell_0.5_μm_thick_by_direct_absorption_percent": 0.0}, "ground_state": {"method": "r²SCAN", "program": "dft", "energy_above_hull_meV_per_atom": 0, "magnetic_order": "none"}, "notes_on_the_results": {"notes": ["Every transition is moved up by 1.03 eV, which makes the least direct gap 4.26 eV, as in HSE06. The band gap in HSE06 is 3.93 eV, and without phonons nothing is absorbed between the two.", "The transition across r²SCAN's least direct gap, at the zone-boundary point k = (0, 0.5, 1), is weak: its Kane energy 2|p|²/m is 0.06 eV, as a mean over polarisations (0.07 across c and 0.05 along c). The first transition at that point whose mean Kane energy is 1 eV or more lies 1.79 eV higher.", "The polarisations' onsets lie close together: their spread, from where one reaches 1 per μm to where all do, is 0.02 eV.", "Up to 11 eV, the mean ε₂, smoothed by 0.1 eV, has peaks of 7.3 at 5.8 eV and 5.1 at 6.9 eV."]}, "run_times": {"this_property": ["HSE06 single point with band energies (9 atoms, 98 k-points, bands at 3 k-points): 13 s on 16 vCPUs (AMD EPYC).", "r²SCAN single point with independent-particle optics (9 atoms, 196 k-points, 64 bands, k·p interpolation between the k-points): 21 s on 4 vCPUs (Intel Xeon).", "r²SCAN single point with independent-particle optics (9 atoms, 196 k-points, 1 k-point for the optics, 19 empty bands): 11 s on 4 vCPUs (Intel Xeon).", "Together these used 5.6 vCPU-minutes."]}}